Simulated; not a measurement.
{"formula": "Ag2ScInO4", "space_group": "P-3m1", "property": "point defect", "of": {"defect": "In vacancy"}, "method": {"name": "r²SCAN supercell at one k-point, searched from several starting structures in PBEsol, corrected for its size, and set against HSE06's band edges", "program": "VASP 6.6.1, with our DFT code for the band edges and the permittivity, and pydefect 0.10.1 for the correction", "known_error": "This sort of defect wasn't checked systematically, but donors' levels deeper than 0.1 eV were 0.4 eV from measured ones on average, and anion vacancies' 0.6 eV, and localised holes were up to 0.8 eV too deep; formation energies were 0.5 eV off for Schottky and Frenkel pairs, nearly all in halides, and a like calculation of neutral oxygen vacancies was 0.8 eV off."}, "notes": ["Charges from +3 to −3 were calculated, in a supercell of 72 atoms whose images lie 9.7 Å apart. There, at one mean-value k-point, away from Γ, VASP relaxed 41 defect structures with PBEsol, and then, with r²SCAN, the best at each charge that the defect held. A relaxation stops, often at its first step in the second functional, once it is predicted to gain under 4 meV more in the first or 8 meV in the second, and that gain is counted. One that runs out of steps may have up to 50 meV left. The size correction (after Kumagai and Oba) uses a static permittivity of 7.9 to 11.8 by axis.", "At a charge of −1 or above, the vacancy's holes can bond the anions around it in many ways. So further starting structures brought those anions together, or moved one towards the empty site. The most promising new structures, if any, were also relaxed in r²SCAN, and count where it finds them clearly lower. A still lower one isn't ruled out.", "The remaining notes are on the crystal's structure and ground state.", "r²SCAN puts Cu's and Ag's filled d levels too high, so such a compound's gap is typically 0.8 to 1.5 eV too narrow, and can close."], "caution": "Some of these results are doubtful; see the notes after them.", "values": {"host_band_gap_eV": 2.18, "stable_charges": [-1, -2, -3], "further_charges_may_be_stable": true, "transition_levels": [{"charges": "-1/-2", "above_valence_band_eV": null, "below_conduction_band_eV": null}, {"charges": "-2/-3", "above_valence_band_eV": 1.3, "below_conduction_band_eV": 0.88, "kind": "hole localised at the defect"}], "formation_energy_with_fermi_level_at_valence_band_top_eV": {"+1": 6.17, "-1": null, "-2": 6.74, "-3": 8.04}, "formation_energy_with_fermi_level_in_mid_gap_eV": 4.56, "growth_for_these_energies": {"chemical_potentials_from_elements_at_0_K_eV": {"In": -3.59}, "in_equilibrium_with": ["elemental Ag", "solid AgInO₂ from the Materials Project", "solid In₂O₃ from the Materials Project"]}, "unpaired_electrons": {"-2": 1, "-3": 0}, "capture_of_a_carrier": {"charge_before": -2, "captures": "electron", "zero_phonon_line_eV": 0.88, "relaxation_energy_eV": 0.46, "mean_phonon_energy_meV": 46, "huang_rhys_factor": 9.8, "classical_barrier_to_nonradiative_capture_eV": 0.1, "emission_peak_if_radiative_eV": 0.42, "emission_width_at_300_K_eV": 0.41}}, "structure": {"cell": {"a": 3.243, "c": 12.524}, "sites": [["Ag", "2d", "1/3", "2/3", 0.246], ["Sc", "1a", 0, 0, 0], ["In", "1b", 0, 0, 0.5], ["O", "2d", "1/3", "2/3", 0.0805], ["O", "2d", "1/3", "2/3", 0.4126]], "relaxed_in": "r²SCAN", "starting_structure": "a calculated one from the Open Quantum Materials Database"}, "ground_state": {"method": "r²SCAN", "program": "our DFT code", "energy_above_hull_meV_per_atom": 3, "magnetic_order": "none"}, "notes_on_the_results": {"notes": ["Aligned by the mean electrostatic potential, HSE06's valence-band top lies 0.64 eV below r²SCAN's, and its conduction-band bottom 0.29 eV above r²SCAN's, whose gap is 1.26 eV with the supercell's settings. Unless it is said below, a deep level stays put while those edges move, so its depth changes by that edge's shift.", "The level (−1/−2) isn't given: a further hole may well be held like the one before it, but this method can't show how deeply. At the level (−2/−3) the hole is localised on a single O (one with 1 Ag and 2 In neighbours). Its energy is taken from the orbital that it empties, in the distorted cell with that orbital filled, since r²SCAN would spread it out, and moves with the valence-band top from r²SCAN to HSE06.", "At a charge of −3, its 6 nearest O (at first 2.17 Å away) move about 0.2 Å outwards. At a charge of +1, one O atom nearby moves 1.9 Å, into the empty site, and then has 2 O at 1.48 Å. At a charge of −2 the defect has the localised hole. 62% of its orbital is on one O, with 15% on one Ag nearby. The O's bond to Ag, of 2.00 Å, hardly changes, and its 2 bonds to In, of 2.10 Å, lengthen by 0.10 Å.", "By these energies the crystal can't form from O₂ at 1000 K and 1 bar (−1.10 eV for O), so, of the growths that its competing phases allow, the one that needs the least of that gas is taken, whether or not it is the best. These energies put the crystal 3 meV per atom above its competing phases of other formulas, which is within the functional's error, so it is taken as level with them, which narrows the chemical potentials' range or fixes them.", "At a charge of −2 the defect can capture an electron from the conduction-band bottom, which frees 0.88 eV. The atoms then move, by 2.2 amu^½ Å in mass-weighted distance, and give 0.46 eV to phonons, so the emission peaks at 0.42 eV. Of that relaxation, 0.19 eV is the correction for the cell's size, mostly for the ions' polarisation beyond it. The motion and its forces are only those within the cell. By the forces that set off that motion, the phonons' mean energy is 46 meV, and so the Huang–Rhys factor is 9.8. That makes the band 0.34 eV wide at half its height in the cold, and 0.41 eV at 300 K. The two states' parabolas cross 0.10 eV up, which is the classical barrier to capture without light. Any error in HSE06's gap passes into these energies. Stiff modes rule the phonons' mean energy, so the Huang–Rhys factor is a lower bound. In our tests in GaN, this method's emission peaks were 0.15 to 0.9 eV too low.", "These further numbers aren't settled. States at a charge of 0 and −1 aren't counted, since this method can't put a further, loosely held hole on the same footing as the trapped first one. If they are counted, then by r²SCAN's own states, at +1, 0, −1, −2 and −3, without the trapped one, the metastable (0/−1) lies 0.25 eV above the valence-band top, (+1/−1) lies 0.28 eV above the valence-band top and (−1/−2) lies 0.52 eV above the valence-band top. A carrier in a wide orbital is counted from its band edge there, and moves with it from r²SCAN to HSE06. The energy of so spread a hole depends on the cell. At its one k-point, the perfect crystal's highest filled level lies 0.04 eV below the valence-band top.", "With the Fermi level at the valence-band top, Ag on In's site and a distant vacancy of Ag together cost 3.4 eV less, so there this vacancy may turn into such a pair. Whether a charge more positive than −1 is stable isn't known, since that turns on an energy that this method can't give.", "These numbers aren't settled, and are only for information. With the Fermi level at the valence-band top, the formation energy came out at 6.49 eV or less at a charge of −1. A bound isn't a run's energy, but that of the next charge with a weakly bound carrier added.", "The size correction reaches 2.5 eV, so the energy at a charge of −3 is less sure. Only the nearest neighbours are listed, so longer bonds may be left out."]}, "run_times": {"this_property": ["Our DFT code, r²SCAN single point (8 atoms, 98 k-points): 7 s on 4 vCPUs (Intel Xeon).", "Our DFT code, HSE06 single point with band energies (8 atoms, 225 k-points, bands at 2 k-points): 63 s on 16 vCPUs (AMD EPYC).", "Our DFT code, r²SCAN single point with band energies (8 atoms, 225 k-points, bands at 4 k-points): 7 s on 4 vCPUs (Intel Xeon).", "Our DFT code, r²SCAN DFPT Γ-point phonons, permittivity and Born charges with their ground state (8 atoms, 225 k-points, further k-points of its own for the field's response): 25 s on 16 vCPUs (AMD EPYC).", "pydefect, finite-size charge corrections, 47 runs: 2 to 5 s each on 4 vCPUs, summing to 1.9 min.", "Its runs, timed or not, include those on the perfect crystal, and any on an element, but not those behind its hull of competing phases."]}}